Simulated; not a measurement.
{"formula": "LiCeSbO", "space_group": "P4/nmm", "property": "Bader charges", "method": {"name": "r²SCAN, with Bader's analysis of the density", "program": "our DFT code", "known_error": "In our tests on over 100 crystals, our DFT code's and VASP's mean charges of an element differed by 0.01 e in the median, and by about 0.3 e at most, in perchlorates, where our DFT code's match a calculation with all the electrons."}, "notes": ["A Bader charge is not an oxidation state: in a salt it's usually smaller, and in an alloy it also counts how the atoms share the space.", "Our own script averages the atoms' charges, and gives any maximum of the density on a bond between two like atoms of a non-metal or metalloid to those atoms.", "Electrons between the atoms, as in an electride, count as an atom's unless the density has a maximum there.", "The values leave out spin–orbit coupling.", "The remaining notes are on the crystal's structure and ground state.", "r²SCAN leaves the 4f electron of trivalent Ce at the Fermi level, which can make an insulator a metal. A partly filled 4f shell has several states in r²SCAN, and a calculation can end in one that is up to 0.1 eV per atom above the lowest.", "r²SCAN can give a metal moments that are too large, or that the real one lacks, and can choose the wrong order."], "caution": "The crystal's structure or ground state is in some doubt; see the notes after the results.", "structure": {"origin_choice": 2, "cell": {"a": 4.039, "c": 10.03}, "sites": [["Li", "2a", 0.75, 0.25, 0], ["Ce", "2c", 0.25, 0.25, 0.3808], ["Sb", "2c", 0.25, 0.25, 0.8073], ["O", "2b", 0.75, 0.25, 0.5]], "relaxed_in": "r²SCAN", "starting_structure": "a calculated one from the Alexandria database"}, "values": {"mean_charges_e": {"Li": 0.85, "Ce": 2.01, "Sb": -1.57, "O": -1.3}, "mean_basin_volumes_Å3": {"Li": 3.9, "Ce": 18.8, "Sb": 46.5, "O": 12.5}}, "ground_state": {"method": "r²SCAN", "program": "our DFT code", "energy_above_hull_meV_per_atom": 34, "magnetic_order": "antiferromagnetic"}, "notes_on_the_results": {"notes": ["The remaining notes are on the crystal's structure and ground state.", "In its magnetic order, a distortion strains the crystal by up to 2.1% and shifts atoms by up to 0.07 Å, which is averaged out in the structure that is given."]}, "run_times": {"this_property": ["Our DFT code, r²SCAN single point with Bader charges (16 atoms, 288 k-points, spin-polarised): 2.6 min on 16 vCPUs (Intel Xeon)."]}}